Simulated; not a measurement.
{"material": "Pt(001) on HfSiO₄(101) (zircon structure)", "family": "metal films on oxides and halides", "design": {"metal": "Pt(001)", "substrate": "HfSiO4(101)"}, "interface": "Pt(001) on HfSiO₄(101) (zircon structure)", "metal_structure": "fcc", "model": "A clean film on a clean face, at 0 K. It is strained to a common cell with at least six of its atoms to a layer, and never to a smaller one or a multiple of that, even where the two lattices match, so it usually meets the face at many different sites. The work of adhesion is the work to part them, or twice the metal's surface energy if that is less. The contact angle follows from it by the Young–Dupré equation.", "method": "r²SCAN+rVV10 with PAW at 450 eV, in the DFT code. The learned potential PET-MAD searched for the face's reconstruction and the film's placing, and DFT relaxed the lowest that it found, with the ceramic's lower half held and the film's outer layers rigid. There is no dipole correction. Each material's crystal and surface energy, and an insulator's band edges, were calculated once beforehand, and aren't among this design's timed runs.", "check_against_measurements": {"summary": "The work of adhesion was compared with published wetting, mostly read at second hand (Harding 1970, Ogino 1973, Li 1992, Gladkikh 2015, and others). Nearly all is of liquid drops, whose works were divided by 0.78, the median ratio of the liquids' measured tensions to the calculated surface energies. On 46 pairs, changes were 0.73 J/m² off, against 0.84 for predicting none, but changes of substrate alone were no better than predicting none, and Fe, Co and Ni on silica came out about 1 J/m² too low. So the least change is supported only for a change of metal. A single contact angle, fitted to all pairs, does better, at 0.60. Pairs that reacted in the laboratory were left out, though some are allowed here, such as Ti on MgO. The angle was not scored, and the height and the barrier are unchecked. Three pairs that were found later, on Y₂O₃ and BaTiO₃, were missed by 0.4 to 0.6 J/m², and leave those figures nearly as they are. Only 16 of the listed crystals were compared, so the rest are unchecked, as are films of Sb, Bi and compounds.", "properties": {"work of adhesion": {"bar": "missed, with an error in a change of 0.73 J/m² where at most 0.45 was allowed, and 73% of signs right where 80% were needed", "least_change_taken_as_resolved": "0.8 J/m²"}}, "failed": {"a work of adhesion's change between two substrates": "an error in a change of 0.68 J/m², against a bar of 0.45 and 0.60 for predicting no change"}}, "known_limit": "The work to part is the strained film's, while the metal's surface energy is the unstrained one. The contact angle, the cap on the work of adhesion and any interface energy therefore mix the two, and may be biased where the strain changes the film's area by over 5%, as it does in this cell. The size of that bias wasn't calculated.", "caution": "Some of these results are doubtful; see the notes after them.", "work_of_adhesion_J_per_m2": 1.62, "work_to_part_J_per_m2": 1.62, "work_to_part_before_sides_relax_J_per_m2": 2.0, "work_to_part_by_PET_MAD_J_per_m2": 1.06, "given_back_as_sides_relax_J_per_m2": {"film": 0.08, "ceramic": 0.29}, "contact_angle_degrees": 111, "metal_surface_energy_J_per_m2": 2.5, "ceramic_surface_energy_mean_of_both_faces_J_per_m2": 2.01, "first_layer_above_highest_ceramic_atom_angstrom": 2.17, "first_layer_to_nearest_ceramic_atom": {"Pt–Hf": {"least_angstrom": 2.68, "mean_angstrom": 3.0, "film_atoms": 8, "film_atoms_near_the_least": 5, "near_means_within_angstrom": 0.35}, "Pt–O": {"least_angstrom": 2.15, "mean_angstrom": 2.6, "film_atoms": 8, "film_atoms_near_the_least": 4, "near_means_within_angstrom": 0.35}, "Pt–Si": {"least_angstrom": 3.28, "mean_angstrom": 3.69, "film_atoms": 8, "film_atoms_near_the_least": 4, "near_means_within_angstrom": 0.35}}, "in_the_top_angstrom_of_a_cell_of_the_bare_face": "4 O, 1 Hf and 1 Si", "area_angstrom2": 58.3, "film_principal_strains": [0.0026, -0.0575], "angle_as_laid_between_film_shortest_in_plane_bond_and_face_shortest_repeat_degrees": 0.0, "k_mesh": [5, 3, 1], "electron_barrier_with_HSE06_edges_eV": 4.29, "ceramic_HSE06_gap_on_its_mesh_eV": 7.3, "barrier_range_over_the_middle_atoms_eV": 0.82, "barrier_definition": "The bulk's HSE06 conduction edge, lined up on the electrostatic potential at the slab's middle atoms, less the slab's r²SCAN+rVV10 Fermi level. The range is the span of those atoms' line-ups. That span is between single sites of a thin, relaxed slab, and isn't the mean's error. In 173 test designs the innermost atoms alone moved the mean by at most about 0.25 eV.", "bulk_HSE06_and_r2SCAN_edges_seconds_on_16_CPUs": 36, "structure_relaxed_by_PET_MAD": {"cell_angstrom": [[5.518, 0.0, 0.0], [2.295, 10.556, 0.0], [0.0, 0.0, 26.67]], "elements": ["Hf", "Hf", "O", "O", "O", "O", "O", "O", "O", "O", "Si", "Si", "Si", "Si", "O", "O", "O", "O", "O", "O", "O", "O", "Hf", "Hf", "Hf", "Hf", "O", "O", "O", "O", "O", "O", "O", "O", "Si", "Si", "Si", "Si", "O", "O", "O", "O", "O", "O", "O", "O", "Hf", "Hf", "Pt", "Pt", "Pt", "Pt", "Pt", "Pt", "Pt", "Pt", "Pt", "Pt", "Pt", "Pt", "Pt", "Pt", "Pt", "Pt", "Pt", "Pt", "Pt", "Pt", "Pt", "Pt", "Pt", "Pt", "Pt", "Pt", "Pt", "Pt", "Pt", "Pt", "Pt", "Pt"], "positions_angstrom": [[0.787, 1.461, 5.626], [4.694, 6.739, 5.626], [1.772, 3.197, 5.501], [5.679, 8.475, 5.501], [3.321, 5.29, 5.5], [4.933, 0.012, 5.5], [4.683, 2.662, 5.895], [3.071, 7.94, 5.895], [2.343, 0.309, 6.289], [6.25, 5.587, 6.289], [2.073, 4.594, 6.246], [5.98, 9.872, 6.246], [4.738, 2.62, 7.476], [3.127, 7.898, 7.476], [0.556, 1.631, 7.64], [4.463, 6.909, 7.64], [2.191, 4.507, 7.919], [6.098, 9.785, 7.919], [3.47, 2.039, 8.279], [1.858, 7.317, 8.279], [4.924, 4.003, 8.279], [3.313, 9.281, 8.279], [2.064, 0.515, 8.593], [5.97, 5.793, 8.593], [3.158, 3.798, 9.64], [7.067, 9.061, 9.658], [0.334, 0.279, 10.034], [4.24, 5.566, 10.014], [1.762, 2.257, 10.048], [5.662, 7.543, 10.042], [1.488, 5.134, 10.292], [5.35, 10.334, 10.341], [4.652, 2.636, 10.646], [3.038, 7.943, 10.697], [0.463, 1.683, 10.831], [4.361, 6.968, 10.823], [1.537, 4.987, 11.929], [5.509, 10.241, 11.974], [2.855, 4.023, 11.921], [6.834, 9.296, 11.96], [0.485, 1.616, 12.448], [4.399, 6.884, 12.426], [5.748, 4.343, 12.535], [4.262, 9.56, 12.757], [3.342, 1.135, 12.687], [1.731, 6.37, 12.769], [4.373, 2.953, 12.723], [2.788, 8.126, 12.824], [7.037, 9.361, 15.114], [9.794, 9.508, 14.92], [8.381, 11.924, 14.761], [9.712, 14.37, 15.196], [9.319, 17.115, 14.914], [5.606, 11.906, 14.83], [12.452, 14.373, 15.273], [12.122, 17.143, 15.066], [5.793, 7.854, 17.046], [8.547, 7.877, 17.081], [8.452, 10.495, 17.117], [8.369, 13.096, 17.2], [8.279, 15.784, 17.153], [11.182, 10.472, 17.189], [11.106, 13.08, 17.197], [11.016, 15.787, 17.146], [7.181, 9.138, 19.207], [9.94, 9.138, 19.207], [9.824, 11.777, 19.207], [9.708, 14.416, 19.207], [9.593, 17.055, 19.207], [7.065, 11.777, 19.207], [12.468, 14.416, 19.207], [12.352, 17.055, 19.207], [5.86, 7.819, 21.17], [8.619, 7.819, 21.17], [8.503, 10.458, 21.17], [8.387, 13.097, 21.17], [8.271, 15.736, 21.17], [11.262, 10.458, 21.17], [11.146, 13.097, 21.17], [11.03, 15.736, 21.17]]}, "structure_relaxed_by_DFT": {"cell_angstrom": [[5.518, 0.0, 0.0], [2.295, 10.556, 0.0], [0.0, 0.0, 26.67]], "elements": ["Hf", "Hf", "O", "O", "O", "O", "O", "O", "O", "O", "Si", "Si", "Si", "Si", "O", "O", "O", "O", "O", "O", "O", "O", "Hf", "Hf", "Hf", "Hf", "O", "O", "O", "O", "O", "O", "O", "O", "Si", "Si", "Si", "Si", "O", "O", "O", "O", "O", "O", "O", "O", "Hf", "Hf", "Pt", "Pt", "Pt", "Pt", "Pt", "Pt", "Pt", "Pt", "Pt", "Pt", "Pt", "Pt", "Pt", "Pt", "Pt", "Pt", "Pt", "Pt", "Pt", "Pt", "Pt", "Pt", "Pt", "Pt", "Pt", "Pt", "Pt", "Pt", "Pt", "Pt", "Pt", "Pt"], "positions_angstrom": [[0.787, 1.461, 5.626], [4.694, 6.739, 5.626], [1.772, 3.197, 5.501], [5.679, 8.475, 5.501], [3.321, 5.29, 5.5], [4.933, 0.012, 5.5], [4.683, 2.662, 5.895], [3.071, 7.94, 5.895], [2.343, 0.309, 6.289], [6.25, 5.587, 6.289], [2.073, 4.594, 6.246], [5.98, 9.872, 6.246], [4.738, 2.62, 7.476], [3.127, 7.898, 7.476], [0.556, 1.631, 7.64], [4.463, 6.909, 7.64], [2.191, 4.507, 7.919], [6.098, 9.785, 7.919], [3.47, 2.039, 8.279], [1.858, 7.317, 8.279], [4.924, 4.003, 8.279], [3.313, 9.281, 8.279], [2.064, 0.515, 8.593], [5.97, 5.793, 8.593], [3.164, 3.794, 9.641], [7.075, 9.057, 9.658], [0.337, 0.28, 10.03], [4.246, 5.565, 10.014], [1.763, 2.26, 10.044], [5.666, 7.541, 10.043], [1.498, 5.139, 10.277], [5.35, 10.335, 10.325], [4.654, 2.634, 10.634], [3.045, 7.943, 10.684], [0.463, 1.685, 10.826], [4.364, 6.967, 10.823], [1.547, 4.994, 11.912], [5.515, 10.241, 11.954], [2.865, 4.027, 11.913], [6.843, 9.298, 11.936], [0.491, 1.619, 12.443], [4.398, 6.887, 12.429], [5.758, 4.343, 12.508], [4.272, 9.557, 12.736], [3.363, 1.136, 12.658], [1.743, 6.383, 12.735], [4.382, 2.964, 12.724], [2.795, 8.138, 12.822], [7.111, 9.333, 15.113], [9.878, 9.485, 14.929], [8.391, 11.91, 14.723], [9.694, 14.353, 15.168], [9.468, 17.101, 14.91], [5.621, 11.905, 14.798], [12.434, 14.376, 15.255], [12.249, 17.148, 15.037], [5.781, 7.848, 17.042], [8.541, 7.86, 17.033], [8.465, 10.488, 17.106], [8.357, 13.083, 17.159], [8.269, 15.787, 17.102], [11.186, 10.459, 17.148], [11.095, 13.068, 17.164], [10.999, 15.789, 17.1], [7.153, 9.132, 19.149], [9.912, 9.132, 19.149], [9.796, 11.771, 19.149], [9.68, 14.41, 19.149], [9.564, 17.049, 19.149], [7.037, 11.771, 19.149], [12.439, 14.41, 19.149], [12.323, 17.049, 19.149], [5.831, 7.813, 21.112], [8.59, 7.813, 21.112], [8.474, 10.452, 21.112], [8.358, 13.091, 21.112], [8.242, 15.73, 21.112], [11.234, 10.452, 21.112], [11.118, 13.091, 21.112], [11.002, 15.73, 21.112]]}, "notes_on_the_results": {"warnings": ["The first layer's atoms have moved sideways against one another by 0.6 Å in rms, so that layer has turned or rearranged under the rest of the film, and the results are for that structure. In PET-MAD this placing takes 1.06 J/m² to part, against a median of 1.04 for all 16."]}, "run_times": ["search of a film's placings with PET-MAD (80 atoms): 70 s on 16 vCPUs (AMD EPYC).", "r²SCAN+rVV10 relaxation of a slab, 5 runs (32 to 80 atoms): 49 to 298 s each on 16 vCPUs (AMD EPYC, Intel Xeon).", "r²SCAN+rVV10 levels of a slab (80 atoms): 66 s on 16 vCPUs (AMD EPYC)."]}